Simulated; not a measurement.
{"formula": "C9H10N2O5", "space_group": "P-1", "property": "refractive index and optical absorption", "method": {"name": "r²SCAN+rVV10 by independent particles, moved to HSE06's gap, without excitons, local fields, phonons or spin–orbit coupling", "program": "dft", "known_error": "In our tests on three crystals of molecules or rare-gas atoms the refractive index was 6 to 9% too high, partly because their relaxed cells are denser than the measured ones."}, "notes": ["Local fields, which are strong in a molecule or a molecular ion, would lower the index most along its bonds, and can halve the birefringence, though they hardly changed a carbonate's.", "The onsets rest on HSE06's gap, which is too narrow in such crystals, and leave out excitons, which lower a real edge and so take back much of that error, or reverse it. In our two tests, that gap lay 0.3 and 0.4 eV above the measured edge of absorption.", "Coordinates of k are in the reciprocal axes of the conventional cell.", "The remaining notes are on the crystal's structure and ground state.", "In a crystal of molecules, the gap in r²SCAN+rVV10 was typically 35 to 45% narrower than by G₀W₀ in our tests."], "values": {"refractive_index_at_long_wavelengths": 1.7, "electronic_permittivity": 2.9, "refractive_index_at_589_nm": 1.74, "refractive_index_at_589_nm_by_polarisation": {"at 37° from b": 1.53, "at 53° from b": 1.82, "at 48° from a": 1.85}, "birefringence_at_long_wavelengths": 0.291, "birefringence_at_589_nm": 0.32, "abbe_number": 30, "onset_of_direct_absorption_at_1_per_μm_eV": 4.75, "onset_above_band_gap_eV": 0.17, "onset_of_direct_absorption_at_10_per_μm_eV": 5.01, "direct_absorption_at_589_nm_per_μm": 0, "efficiency_of_an_ideal_solar_cell_0.5_μm_thick_by_direct_absorption_percent": 0.0}, "structure": {"cell": {"a": 5.054, "b": 7.447, "c": 12.919, "alpha": 75.28, "beta": 82.43, "gamma": 78.27}, "sites": [["C", "2i", 0.0107, 0.3268, 0.4282], ["C", "2i", 0.0337, 0.2494, 0.0629], ["C", "2i", 0.0416, 0.7941, 0.4626], ["C", "2i", 0.0695, 0.1037, 0.1674], ["C", "2i", 0.1038, 0.556, 0.2323], ["C", "2i", 0.1382, 0.4177, 0.704], ["C", "2i", 0.2578, 0.2862, 0.3696], ["C", "2i", 0.2663, 0.2262, 0.9792], ["C", "2i", 0.3045, 0.4041, 0.2694], ["H", "2i", -0.0154, 0.6136, 0.9184], ["H", "2i", 0.1203, 0.9735, 0.6893], ["H", "2i", 0.1579, 0.7553, 0.9659], ["H", "2i", 0.1388, 0.6539, 0.1564], ["H", "2i", 0.2996, 0.3012, 0.732], ["H", "2i", 0.3189, 0.8379, 0.3366], ["H", "2i", 0.4074, 0.1661, 0.4034], ["H", "2i", 0.4301, 0.6524, 0.4452], ["H", "2i", 0.4362, 0.0605, 0.889], ["H", "2i", 0.4941, 0.3786, 0.2212], ["O", "2i", 0.1451, 0.0797, 0.5779], ["O", "2i", 0.1451, 0.884, 0.7656], ["O", "2i", 0.265, 0.0823, 0.9359], ["O", "2i", 0.2809, 0.9904, 0.1887], ["O", "2i", 0.4357, 0.3274, 0.9538], ["N", "2i", 0.1861, 0.5284, 0.6074], ["N", "2i", 0.2858, 0.7607, 0.4126]], "relaxed_in": "r²SCAN+rVV10", "starting_structure": "a measured one from the Crystallography Open Database"}, "ground_state": {"method": "r²SCAN+rVV10", "program": "dft", "energy_above_hull_meV_per_atom": 172, "magnetic_order": "none"}, "notes_on_the_results": {"notes": ["Every transition is moved up by 1.01 eV, which makes the least direct gap 4.63 eV, as in HSE06. The band gap in HSE06 is 4.58 eV, and without phonons nothing is absorbed between the two.", "The transition across r²SCAN+rVV10's least direct gap, at the zone-boundary point k = (0.5, 0, 0), is forbidden or nearly so: its Kane energy 2|p|²/m is under 0.01 eV. The first transition at that point whose mean Kane energy is 1 eV or more lies 0.45 eV higher.", "Some polarisation reaches 1 per μm at 4.71 eV, and at 5.06 eV all of them do, a spread of 0.35 eV. The first polarisation lies at 46° from c and the last at 21° from b, 85° apart.", "Up to 12 eV, the mean ε₂, smoothed by 0.1 eV, has peaks of 2.6 at 5.9 eV, 2.3 at 7.0 eV, 2.5 at 8.2 eV and 1.5 at 9.9 eV.", "The remaining notes are on the crystal's structure and ground state.", "Its volume ends 6% smaller than in the measured structure from which it began. The calculation leaves out thermal and zero-point expansion."]}, "run_times": {"this_property": ["HSE06 single point with band energies (52 atoms, 16 k-points, bands at 6 k-points): 30 s on 16 vCPUs (AMD EPYC).", "r²SCAN+rVV10 single point with independent-particle optics (52 atoms, 40 k-points, 204 bands, k·p interpolation between the k-points): 44 s on 16 vCPUs (AMD EPYC).", "r²SCAN+rVV10 single point with independent-particle optics (52 atoms, 40 k-points, 1 k-point for the optics, 76 empty bands): 33 s on 16 vCPUs (AMD EPYC).", "Together these used 29 vCPU-minutes."]}}